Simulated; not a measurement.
{"formula": "C10H16N2S4", "space_group": "P-1", "property": "orbital make-up of the electronic states", "method": {"name": "r²SCAN+rVV10, with Löwdin's projections of the states", "program": "our DFT code", "known_error": "In our tests on 61 crystals, our DFT code and VASP agreed within 0.05 eV on a centre and 1 point on a share nine times in ten, but another choice of orbitals often changes a share by 10 to 60% of itself, and typically moves a centre by 0.1 eV, or by 0.3 for an early metal's d and 0.7 for a metal's p."}, "notes": ["Our DFT code projects the states on free atoms' orbitals, made orthogonal by Löwdin's method, and our own script averages over energy, so counts and shares are approximate.", "A shell's centre is the mean energy of the middle 80% of its filled states, over all its element's atoms, and its marks are the means around their 10% and 90% points. Its count includes its share of the bonds, so a formally empty shell has one too.", "Energies are from the valence-band top, and states are counted down to −12 eV. A shell may have gaps between its marks, so its centre is a mean and needn't be a level. Weight in a distant band can pull a mark far out, and the centre too.", "The shares of the highest filled and the lowest empty state are means over any states that are degenerate with them. Those within 0.3 eV can differ, since a flatter band nearby can outweigh that state.", "The rest of the states lies in shells that aren't named, such as most elements' outer s, or in no orbital, as between the atoms.", "The remaining notes are on the crystal's structure and ground state.", "In a crystal of molecules, the gap in r²SCAN+rVV10 was typically 35 to 45% narrower than by G₀W₀ in our tests."], "caution": "Some of these results are doubtful; see the notes after them.", "structure": {"cell": {"a": 8.007, "b": 9.266, "c": 10.286, "alpha": 113.63, "beta": 97.18, "gamma": 107.27}, "sites": [["C", "2i", 0.007, 0.3271, 0.2531], ["C", "2i", 0.0293, 0.0527, 0.2009], ["C", "2i", 0.1551, 0.6196, 0.7351], ["C", "2i", 0.1933, 0.7658, 0.31], ["C", "2i", 0.2733, 0.9228, 0.8341], ["C", "2i", 0.315, 0.7799, 0.8505], ["C", "2i", 0.3867, 0.6366, 0.167], ["C", "2i", 0.4108, 0.3421, 0.6283], ["C", "2i", 0.4494, 0.7278, 0.4313], ["C", "2i", 0.5045, 0.4569, 0.7935], ["H", "2i", 0.0685, 0.3468, 0.1692], ["H", "2i", 0.1149, 0.3896, 0.3564], ["H", "2i", 0.1365, 0.5084, 0.7531], ["H", "2i", 0.1732, 0.5876, 0.6246], ["H", "2i", 0.268, 0.5517, 0.0712], ["H", "2i", 0.3208, 0.9431, 0.745], ["H", "2i", 0.3277, 0.0425, 0.9366], ["H", "2i", 0.3148, 0.7946, 0.9614], ["H", "2i", 0.2869, 0.2375, 0.6098], ["H", "2i", 0.3733, 0.4107, 0.5724], ["H", "2i", 0.3657, 0.6542, 0.477], ["H", "2i", 0.4466, 0.7805, 0.8336], ["H", "2i", 0.4086, 0.4754, 0.8592], ["H", "2i", 0.4026, 0.4181, 0.1865], ["H", "2i", 0.471, 0.738, 0.1463], ["H", "2i", 0.4895, 0.1394, 0.4836], ["N", "2i", 0.0727, 0.8566, 0.7933], ["N", "2i", 0.3306, 0.713, 0.3012], ["S", "2i", 0.1058, 0.163, 0.8363], ["S", "2i", 0.0695, 0.7206, 0.1271], ["S", "2i", 0.1327, 0.8546, 0.4605], ["S", "2i", 0.2527, 0.1241, 0.2299]], "relaxed_in": "r²SCAN+rVV10", "starting_structure": "a measured one from the Crystallography Open Database"}, "values": {"filled_shells": {"C 2p": {"electrons_per_atom": 2.8, "centre_eV": -5.39, "lower_mark_eV": -9.3, "upper_mark_eV": -3.2}, "H 1s": {"electrons_per_atom": 0.7, "centre_eV": -5.74, "lower_mark_eV": -10.2, "upper_mark_eV": -2.9}, "N 2p": {"electrons_per_atom": 3.2, "centre_eV": -5.73, "lower_mark_eV": -10.7, "upper_mark_eV": -0.7}, "S 3p": {"electrons_per_atom": 4.1, "centre_eV": -2.38, "lower_mark_eV": -6.5, "upper_mark_eV": -0.2}}, "shares_within_0.3_eV_of_the_valence_band_top_percent": {"S 3p": 90, "C 2p": 4, "N 2p": 2, "H 1s": 1, "the rest": 2}, "shares_within_0.3_eV_of_the_conduction_band_bottom_percent": {"C 2p": 39, "S 3p": 28, "N 2p": 14, "H 1s": 6, "the rest": 12}, "shares_of_the_highest_filled_state_percent": {"S 3p": 89, "C 2p": 4, "N 2p": 4, "H 1s": 1, "the rest": 3}, "shares_of_the_lowest_empty_state_percent": {"C 2p": 34, "S 3p": 33, "N 2p": 11, "H 1s": 7, "the rest": 15}}, "ground_state": {"method": "r²SCAN+rVV10", "program": "our DFT code", "energy_above_hull_meV_per_atom": 144, "magnetic_order": "none"}, "notes_on_the_results": {"notes": ["What a shell has below the lowest energy that is counted, as in the 2s bands of N, O and F, is left out, so its count can be short. That limit may run through a band here, so the marks and centres of H 1s and N 2p may depend on it.", "The remaining notes are on the crystal's structure and ground state.", "Its volume ends 8% smaller than in the measured structure from which it began. The calculation leaves out thermal and zero-point expansion."]}, "run_times": {"this_property": ["Our DFT code, r²SCAN+rVV10 single point with density of states (64 atoms, 48 k-points, 336-point k-mesh for the density of states): 4.4 min on 16 vCPUs (Intel Xeon)."]}}